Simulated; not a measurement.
{"formula": "Sr2AgSbO6", "space_group": "P2_1/c", "property": "Mössbauer parameters", "of": {"nucleus": "121Sb"}, "method": {"name": "r²SCAN", "program": "dft", "known_error": "In our tests its isomer shifts missed 16 measured ones by 0.5 mm/s on average, and its quadrupole couplings missed 83 measured ones of various elements, three of them Sb's, by 10% in the median."}, "notes": ["The parameters are for atoms at rest. Velocities are for the γ ray of 37.13 keV. The coupling is eQVzz, for the ground level's tabulated quadrupole moment Q of −543 mb (Stone, IAEA, INDC(NDS)-0833, 2021).", "The isomer shift is against InSb, from the density at the nucleus by a straight line that is fitted to the measured shifts of 16 sites. In our tests that line put InSb itself at +0.47 mm/s, and not at zero. How well it ranks similar crystals hasn't been tested.", "Spin–orbit coupling is left out, which can move the gradients at and beside Sb. In our tests it moved some heavy elements' by next to nothing, and Bi's in Bi₂Se₃ by over half.", "The remaining notes are on the crystal's structure and ground state.", "In our tests on oxides and fluorides of Cu or Ag that is beyond divalent, the gap in r²SCAN was typically 45 to 65% narrower than HSE06's, which may itself be too wide."], "values": {"sites": {"Sb": {"isomer_shift_mm_per_s": 7.59, "quadrupole_coupling_mm_per_s": 7.37, "Vzz_1e21_V_per_m2": -16.8, "asymmetry": 0.1, "Vzz_axis": "towards a neighbouring O"}}}, "structure": {"cell": {"a": 5.26, "b": 5.475, "c": 10.874, "beta": 115.37}, "sites": [["Ag", "2a", 0, 0, 0], ["Sr", "4e", 0.2836, 0.0154, 0.7586], ["Sb", "2d", 0.5, 0, 0.5], ["O", "4e", 0.2238, 0.0053, 0.3114], ["O", "4e", 0.2971, 0.7414, 0.0672], ["O", "4e", 0.3227, 0.2351, 0.067]], "relaxed_in": "r²SCAN", "starting_structure": "a calculated one from the Alexandria database"}, "ground_state": {"method": "r²SCAN", "program": "dft", "energy_above_hull_meV_per_atom": 46, "magnetic_order": "none"}, "notes_on_the_results": {"notes": ["By Löwdin's projections, Sb's valence shell holds 0.96 s and 1.78 p electrons, of which the p orbital along the axis of Vzz holds 0.59 electrons, and the two across it 0.59 each on average. These counts move charge from anions to cations, so they compare only between sites with like neighbours, and to about 0.03 electron. In our tests an imbalance of under 0.2 electron followed the gradient poorly. In a few test crystals an s electron was worth about −19 mm/s of shift, and a p electron +1."]}, "run_times": {"this_property": ["r²SCAN single point with electric field gradients (20 atoms, 144 k-points): 10 s on 16 vCPUs (AMD EPYC).", "r²SCAN single point (20 atoms, 144 k-points): 12 s on 16 vCPUs (AMD EPYC).", "Together these used 5.9 vCPU-minutes."]}}